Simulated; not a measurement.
{"property": "segregation of a dopant, solute or vacancy to a planar fault", "host": "Cu", "host_structure": "fcc", "fault": "intrinsic stacking fault on (1 1 1)", "guest": "Ru on a site of Cu", "series": ["Guests on sites of Cu at the intrinsic stacking fault on (1 1 1) in fcc Cu"], "definition": "A segregation energy is that of the cell with the guest at a site, less that with it at the reference, 11.4 Å from the fault's middle. A negative one means that the fault binds the guest.", "method": "r²SCAN, with plane waves and PAW, in a fixed periodic cell of 132 sites, in which the faults lie 23 Å apart and the guest 8.8 Å from its images. The learned potential PET-MAD, which knows no charge, relaxed 15 starts, with the guest or its neighbours pushed off each site. r²SCAN relaxed every atom, from each ideal site, keeping each start's symmetry. The plane waves faded out smoothly about a cutoff of 450 eV, with Gaussian smearing of 0.2 eV, and energies are taken to zero width. It was relaxed on 4×4×1 k-points, and its energy is on 7×7×2. The DFT code's search for lower electronic states ran on each final structure, on the coarser mesh, and included magnetic ones. PBEsol and RPBE repeated the main sites as single points on r²SCAN's structures, at 360 and 360 eV. The structures were scaled by 0.997 for PBEsol and 1.027 for RPBE, which brings the pure host to that functional's own volume. There is no spin–orbit coupling, and no vibration or temperature. Neighbours are listed out to 3.08 Å, or to 1.22 times the nearest one's distance if that is more.", "known_errors": "No segregation energy has been checked directly. The changes that they imply in an intrinsic fault's energy missed their check against four measured alloys of Cu and Ag, with 5 to 10% of solute: all fell, as measured, but the median error was 75% (8 mJ/m²), and the three of Cu fell too far. Wider or longer cells, or denser k-meshes, moved the energies of ten substitutional solutes in nonmagnetic elemental metals by 0.005 eV (5%) on average, and at most by 0.02. Larger cells weren't tried in compounds. A search with three times the starts and no symmetry changed one of 13 cases drawn at random, none of them an interstitial, by over 0.01 eV. That was Ni in TiN, by 0.06, which can leave its site in several directions. A metal's expansion is an estimate, corrected by the finer mesh's stress and a guessed stiffness, and can differ by 0.05 Å from its relaxed structure's.", "segregation_energy_on_the_site_nearest_the_fault's_middle_eV": {"r2SCAN": 0.037, "PBEsol": 0.038, "RPBE": 0.037}, "agreement": "The methods agree on the sign. They span 0.001, or 3% of their mean size.", "lowest_site_near_the_fault": {"height_ang": -5.17, "segregation_energy_eV": {"r2SCAN": -0.016, "PBEsol": -0.015, "RPBE": -0.009}}, "sites": [{"height_ang": -1.04, "segregation_energy_eV": {"r2SCAN": 0.037, "PBEsol": 0.038, "RPBE": 0.037}, "r2SCAN": {"without_the_guest": {"stacking": "hexagonal", "neighbours_ang": "9 Cu at 2.529, 3 Cu at 2.535", "bader_charge_e": 0.0}, "neighbours_ang": "6 Cu at 2.554, 3 Cu at 2.559, 3 Cu at 2.569", "move_off_the_site_ang": 0.01, "bader_charge_e": -0.24, "segregation_on_the_coarser_mesh_eV": 0.042}}, {"height_ang": -3.1, "segregation_energy_eV": {"r2SCAN": 0.0, "PBEsol": 0.001, "RPBE": 0.006}, "r2SCAN": {"without_the_guest": {"stacking": "cubic", "neighbours_ang": "12 Cu at 2.528", "bader_charge_e": 0.0}, "neighbours_ang": "9 Cu at 2.554, 3 Cu at 2.561", "move_off_the_site_ang": 0.01, "bader_charge_e": -0.24, "segregation_on_the_coarser_mesh_eV": -0.001}}, {"height_ang": -5.17, "segregation_energy_eV": {"r2SCAN": -0.016, "PBEsol": -0.015, "RPBE": -0.009}, "r2SCAN": {"without_the_guest": {"stacking": "cubic", "neighbours_ang": "12 Cu at 2.528", "bader_charge_e": 0.0}, "neighbours_ang": "12 Cu at 2.556", "move_off_the_site_ang": 0.0, "bader_charge_e": -0.24, "segregation_on_the_coarser_mesh_eV": -0.014}}, {"height_ang": -9.3, "segregation_energy_eV": {"r2SCAN": -0.001}, "r2SCAN": {"without_the_guest": {"stacking": "cubic", "neighbours_ang": "12 Cu at 2.528", "bader_charge_e": 0.0}, "neighbours_ang": "12 Cu at 2.556", "move_off_the_site_ang": 0.0, "bader_charge_e": -0.24, "segregation_on_the_coarser_mesh_eV": -0.004}}, {"height_ang": 11.36, "role": "the reference", "stands_at_eV": 0.0, "r2SCAN": {"without_the_guest": {"stacking": "cubic", "neighbours_ang": "12 Cu at 2.528", "bader_charge_e": 0.0}, "neighbours_ang": "12 Cu at 2.556", "move_off_the_site_ang": 0.0, "bader_charge_e": -0.24}}], "change_in_the_fault's_energy_for_each_percent_of_those_sites_mJ_per_m2": {"about": "It's an estimate for dilute guests spread at random, with no segregation. One part sums the energies on the 6 atomic planes of Cu nearest the fault, and is uncertain by about 0.9, from the reference alone. The other is from the fault's own stress, as each per cent changes the lattice by +0.088%, taken as alike along all axes.", "r2SCAN": 1.5, "its_parts": {"from_the_sites": 1.2, "from_the_lattice": 0.3}}, "relaxation_volume_at_the_reference_from_the_cell's_pressure_r2SCAN_ang3": 3.0, "clean_fault_r2SCAN": {"energy_mJ_per_m2": 50.4, "expansion_along_the_normal_ang": 0.01, "volume_for_each_site_ang3": 11.43}, "perfect_crystal_r2SCAN": {"space_group": "Fm-3m (225)", "unstrained_cell_to_which_the_indices_refer": {"a_ang": 3.576, "b_ang": 3.576, "c_ang": 3.576, "alpha": 90.0, "beta": 90.0, "gamma": 90.0}, "bulk_modulus_at_fixed_shape_and_sites_GPa": 162}, "structures_r2SCAN": {"about": "The atoms are those nearest the guest, in Å from it, with z along the fault's normal.", "cell_ang": [[7.585, -4.379, 0.0], [0.0, 8.759, 0.0], [0.0, 0.0, 22.719]], "at_a_height_of_-1.04_ang": ["Ru 0.000 0.000 0.000", "Cu 1.288 2.205 0.009", "Cu 2.554 0.013 0.009", "Cu -1.266 -2.219 0.009", "Cu 1.266 -2.219 0.009", "Cu -2.554 0.013 0.009", "Cu -1.288 2.205 0.009", "Cu 1.277 0.738 -2.091", "Cu 0.000 -1.475 -2.091", "Cu -1.277 0.738 -2.091", "Cu 1.273 0.735 2.107", "Cu 0.000 -1.470 2.107", "Cu -1.273 0.735 2.107", "Cu -2.520 -1.455 -2.058", "Cu 2.520 -1.455 -2.058", "Cu 0.000 2.910 -2.058", "Cu -2.523 -1.457 2.083", "Cu 2.523 -1.457 2.083", "Cu 0.000 2.913 2.083", "Cu 0.000 0.000 4.157", "Cu -3.778 -2.181 0.010", "Cu 0.000 4.362 0.010", "Cu 3.778 -2.181 0.010", "Cu 1.262 -3.659 -2.064", "Cu -2.538 2.922 -2.064", "Cu -1.265 -0.730 -4.138", "Cu 0.000 1.460 -4.138", "Cu 1.265 -0.730 -4.138", "Cu 1.263 -3.656 2.088", "Cu -2.535 2.922 2.088"], "at_the_reference": ["Ru 0.000 0.000 0.000", "Cu 1.277 2.212 0.000", "Cu 2.554 0.000 0.000", "Cu -1.277 -2.212 0.000", "Cu 1.277 -2.212 0.000", "Cu -2.554 0.000 0.000", "Cu -1.277 2.212 0.000", "Cu 1.278 0.738 -2.090", "Cu -1.278 -0.738 2.090", "Cu 1.278 -0.738 2.090", "Cu 0.000 -1.476 -2.090", "Cu 0.000 1.476 2.090", "Cu -1.278 0.738 -2.090", "Cu 2.525 1.458 2.066", "Cu -2.525 -1.458 -2.066", "Cu 0.000 -2.916 2.066", "Cu 2.525 -1.458 -2.066", "Cu -2.525 1.458 2.066", "Cu 0.000 2.916 -2.066", "Cu 3.793 2.190 0.000", "Cu 0.000 4.379 0.000", "Cu 3.793 -2.190 0.000", "Cu 2.535 -2.923 2.069", "Cu 1.264 -3.656 -2.069", "Cu -1.264 3.656 2.069", "Cu -2.535 2.923 -2.069", "Cu 1.264 0.730 4.140", "Cu -1.264 -0.730 -4.140", "Cu 0.000 -1.460 4.140", "Cu 1.264 -0.730 -4.140"]}, "run_times": ["r²SCAN relaxation of the perfect crystal, in the DFT code (1 atoms): 12 s on 8 vCPUs (AMD EPYC).", "r²SCAN relaxation of a fault, with single points of it and of the perfect crystal, in the DFT code (11 atoms): 221 s on 16 vCPUs (AMD EPYC).", "a search of a guest's sites and forms on the learned potential PET-MAD (132 atoms): 43 s on 16 vCPUs (Intel Xeon).", "r²SCAN runs of the wide cell without a guest, in the DFT code, 2 runs (132 atoms): 48 to 160 s each on 16 vCPUs (AMD EPYC).", "r²SCAN relaxation and single point of a guest at one site, in the DFT code, 5 runs (132 atoms): 626 to 1,688 s each on 16 vCPUs (AMD EPYC).", "PBEsol search for the perfect crystal's volume, in the DFT code (1 atoms): 4 s on 8 vCPUs (AMD EPYC).", "PBEsol single points on r²SCAN's structures, in the DFT code, 4 runs (132 atoms): 234 to 500 s each on 16 vCPUs (AMD EPYC).", "RPBE search for the perfect crystal's volume, in the DFT code (1 atoms): 6 s on 8 vCPUs (AMD EPYC).", "RPBE single points on r²SCAN's structures, in the DFT code, 4 runs (132 atoms): 248 to 640 s each on 16 vCPUs (AMD EPYC)."]}